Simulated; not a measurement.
{"formula": "LaCuO3", "space_group": "Ama2", "property": "piezoelectric response", "method": {"name": "r²SCAN, from the Berry phases and stresses of strained cells, the Born charges and the vibrations at Γ, at 0 K", "program": "dft", "known_error": "In our tests of r²SCAN on three crystals like wurtzite, d₃₃ was 2 to 20% from the measured one, and a soft crystal's coefficients, or those whose electrons' and atoms' parts largely cancel, can be much further off."}, "notes": ["The coefficients are the independent ones of one domain, in Voigt's notation, with x along a and y in the plane of a and b. e is for a held strain, and d for a free crystal.", "The remaining notes are on the crystal's structure and ground state.", "In our tests on oxides and fluorides of Cu or Ag that is beyond divalent, the gap in r²SCAN was typically 45 to 65% narrower than HSE06's, which may itself be too wide."], "structure": {"cell": {"a": 5.423, "b": 12.742, "c": 4.024}, "sites": [["La", "4b", 0.25, 0.1642, 0], ["Cu", "4b", 0.25, 0.4239, 0.1439], ["O", "4a", 0, 0, 0.8568], ["O", "8c", 0.0178, 0.3345, 0.9909]], "relaxed_in": "r²SCAN", "starting_structure": "a calculated one from the Alexandria database"}, "values": {"largest_longitudinal_e_C_per_m2": 0.36, "largest_longitudinal_d_pC_per_N": 3.0, "largest_shear_d_pC_per_N": 7.0, "size_of_hydrostatic_d_pC_per_N": 2.3, "largest_longitudinal_g_mV_m_per_N": 23.3, "largest_thickness_coupling_k2_percent": 0.6, "largest_shear_thickness_coupling_k2_percent": 1.3, "largest_clamped_film_e31f_C_per_m2": 0.24, "largest_harvesting_figure_GPa": 0.4, "e_C_per_m2": {"e15": -0.26, "e24": -0.06, "e31": -0.26, "e32": -0.33, "e33": -0.25}, "d_pC_per_N": {"d15": -7.0, "d24": -1.0, "d31": -0.3, "d32": -1.2, "d33": -0.8}, "elastic_constants_GPa": {"C11": 294, "C12": 78.5, "C13": 91.6, "C22": 205, "C23": 85.9, "C33": 159, "C44": 59.5, "C55": 36.9, "C66": 58.1}}, "ground_state": {"method": "r²SCAN", "program": "dft", "energy_above_hull_meV_per_atom": 23, "magnetic_order": "none"}, "notes_on_the_results": {"notes": ["The longitudinal e is largest in size along (x, y, z) = (0.71, 0.00, 0.70), at −0.36 C/m². Of that, −0.07 comes from the electrons with the atoms held, and −0.29 from the atoms' shifts, to which the vibration at 179 cm⁻¹ (40% La, 37% Cu and 23% O, by kinetic energy) gives −0.16.", "A plate's most nearly longitudinal thickness vibration has a coupling k² of up to 0.6%, with the plate's normal along (x, y, z) = (0.56, 0.00, 0.83). Along it, the static permittivity with the cell held is 13.6, and the stiffness against stretching is 175 GPa. A shear thickness vibration's k² is up to 1.3%, with the normal along a. Its motion is along (x, y, z) = (0.00, 0.00, 1.00), with an e of 0.26 C/m² in size and a stiffness at zero field of 36.9 GPa. The static permittivity along that normal is 15.2.", "In a film that its substrate holds in the plane, the transverse coefficient e₃₁,f, which is the charge on its faces for a stretch in the plane, is up to 0.24 C/m² in size, with the film's normal along (x, y, z) = (0.84, 0.00, 0.54). With that normal, e₃₁,f is +0.24 C/m² for a stretch along (x, y, z) = (−0.54, 0.00, 0.84), against −0.01 for one across that. Of the +0.24, −0.03 comes from the electrons with the atoms held, and +0.27 from the atoms' shifts, to which the vibration at 179 cm⁻¹ (40% La, 37% Cu and 23% O, by kinetic energy) gives +0.26. The harvesting figure e₃₁,f²/ε is up to 0.4 GPa, with the normal along (x, y, z) = (0.83, 0.00, 0.56), where the film's relative permittivity is 14.5.", "In size, the largest longitudinal d is 3.0 pC/N, along (x, y, z) = (0.79, 0.00, 0.61). The largest voltage coefficient g of a plate with electrodes on its faces, which is d over the free crystal's permittivity, both along its normal, is 23.3 mV m/N, along (x, y, z) = (0.77, 0.00, 0.64). The largest shear coefficient of any cut is 7.0 pC/N in size, with the field along a, and the shear in a plane that contains the field. The hydrostatic coefficient, which is the polarisation that an equal pressure on all sides gives, is 2.3 pC/N in size. For a field along the polar axis, in whichever sense gives the larger result, the least of the three principal strain coefficients is 0.3 pC/N. That is no further from zero than its error of 0.8 pC/N, so its sign isn't settled.", "The remaining notes are on the crystal's structure and ground state.", "The crystal lies 23 meV per atom above another structure of this formula, a measured one (COD 1551940) in space group R-3c."]}, "run_times": {"this_property": ["r²SCAN DFPT Γ-point phonons, permittivity and Born charges with their ground state (10 atoms, 162 k-points, further k-points of its own for the field's response): 39 s on 16 vCPUs (AMD EPYC).", "r²SCAN single point with Berry-phase polarisation, 7 runs (10 atoms, 384 k-points): 76 s to 1.9 min each on 4 vCPUs (AMD EPYC), summing to 12 min.", "Together these used 57 vCPU-minutes."]}}